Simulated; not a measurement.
{"formula": "HgCdTe2", "space_group": "P-4m2", "property": "pair of antisites", "of": {"defect": "Cd and Hg on each other's sites", "charge": 0}, "method": {"name": "r²SCAN+rVV10 supercell, relaxed in a fixed cell", "program": "dft", "known_error": "It wasn't checked against measurement; in seven tests a larger cell changed it by up to 0.34 eV, and may change it by more where the two atoms aren't neighbours or leave their sites."}, "notes": ["Two nearby atoms of unlike elements, from among Cd, Hg and Te, were exchanged in a supercell of 64 atoms that repeats every 13.1 Å, and all atoms were relaxed in the fixed cell.", "Only the neutral defect was calculated, though in a crystal with a gap a charged one may cost less.", "The values leave out spin–orbit coupling.", "The remaining notes are on the crystal's structure and ground state.", "The ground state's two gaps alone don't show whether spin–orbit coupling has inverted the bands.", "With spin–orbit coupling a gap in r²SCAN+rVV10 is usually too narrow, unless the bands are inverted, so it needn't be nearer the real one than the gap without."], "caution": "Some of these results are doubtful; see the notes after them.", "values": {"energy_to_exchange_two_nearby_atoms_eV": -0.01}, "structure": {"cell": {"a": 4.615, "c": 6.511}, "sites": [["Hg", "1a", 0, 0, 0], ["Cd", "1c", 0.5, 0.5, 0.5], ["Te", "2g", 0, 0.5, 0.2511]], "relaxed_in": "r²SCAN+rVV10", "starting_structure": "an ordered model of a disordered alloy, made by putting other elements into a structure from the Materials Project or the Crystallography Open Database and relaxing it with the learned potential PET-OMat"}, "ground_state": {"method": "r²SCAN+rVV10", "program": "dft", "energy_above_hull_meV_per_atom": 5, "magnetic_order": "none"}, "notes_on_the_results": {"notes": ["The cheapest pair is Cd–Hg (4.61 Å), whose exchange takes −0.01 eV. Since that is below zero, the crystal is lower with some atoms exchanged than in this order.", "The mean distance to the atoms that were nearest to each site goes from 2.82 to 2.83 Å with Hg on Cd's site (4 Te) and from 2.83 to 2.82 Å with Cd on Hg's site (4 Te).", "The crystal's gap in r²SCAN+rVV10 is 0.30 eV, and the swap leaves no level deep in it, and no free electrons or holes.", "A learned potential (PET-OMat) gave DFT its first guess, and found no other low minimum by pushing the atoms around this pair, leaving aside any in which it goes back. Further pairs were relaxed only with that potential, which puts Hg–Te (2.83 Å) and Cd–Te (2.82 Å) higher, though it can misrank them.", "The remaining notes are on the crystal's structure and ground state.", "In r²SCAN+rVV10, a gap as narrow as this crystal's is often half the real one, or less."]}, "run_times": {"this_property": ["The learned potential PET-OMat, relaxations of a supercell with an antisite pair (64 atoms, 3 defect positions): 34 s on 16 vCPUs (AMD EPYC).", "r²SCAN+rVV10 relaxation in a fixed cell, 2 runs (64 atoms, 9 k-points, 2 steps): 78 to 80 s each on 16 vCPUs (AMD EPYC).", "r²SCAN+rVV10 single point, 2 runs (64 atoms, 9 k-points, spin-polarised): 2.6 to 3.5 min each on 16 vCPUs (AMD EPYC).", "r²SCAN+rVV10 single point (4 atoms, 144 k-points): 14 s on 4 vCPUs (Intel Xeon Platinum 8124M).", "r²SCAN+rVV10 single point (64 atoms, 16 k-points): 6 s on one H100 GPU.", "Together these used 2.5 vCPU-hours and 6 s of an H100.", "Its runs, timed or not, include those on the perfect crystal."]}}